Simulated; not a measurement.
{"formula": "ScMgSn4", "space_group": "I4/mcm", "property": "Mössbauer parameters", "of": {"nucleus": "119Sn"}, "method": {"name": "r²SCAN", "program": "dft", "known_error": "In our tests its isomer shifts missed 27 measured ones by 0.12 mm/s on average, and its splittings were typically a quarter off, and too large for tin(II)."}, "notes": ["The parameters are for atoms at rest. Velocities are for the γ ray of 23.87 keV. The splitting has the sign of eQVzz, for the excited level's tabulated quadrupole moment Q of −132 mb (Stone, IAEA, INDC(NDS)-0833, 2021).", "The isomer shift is against CaSnO₃ or SnO₂, from the density at the nucleus by a straight line that is fitted to the measured shifts of 27 sites. How well it ranks similar crystals hasn't been tested.", "Spin–orbit coupling is left out, which can move the gradients at and beside Sn. In our tests it moved some heavy elements' by next to nothing, and Bi's in Bi₂Se₃ by over half.", "The remaining notes are on the crystal's structure and ground state.", "r²SCAN puts grey tin, the reference for Sn, about 0.1 eV per atom too far below white tin, the metal (against the real difference in Mehl et al., arXiv:2010.07168). So a metal's formation energy can be about 0.1 eV too high for each Sn atom, as our fit to measured intermetallics also finds, with a wide scatter. That changes its energy above the hull only where elemental Sn is a competing phase."], "structure": {"cell": {"a": 6.811, "c": 13.035}, "sites": [["Sc", "4a", 0, 0, 0.25], ["Mg", "4c", 0, 0, 0], ["Sn", "16l", 0.1569, 0.6569, 0.1164]], "relaxed_in": "r²SCAN", "starting_structure": "a calculated one from the Alexandria database"}, "values": {"sites": {"Sn": {"isomer_shift_mm_per_s": 2.34, "quadrupole_splitting_mm_per_s": -0.96, "Vzz_1e21_V_per_m2": 11.6, "asymmetry": 0.12, "Vzz_axis": "towards a neighbouring Sn"}}}, "ground_state": {"method": "r²SCAN", "program": "dft", "energy_above_hull_meV_per_atom": 118, "magnetic_order": "none"}, "notes_on_the_results": {"notes": ["By Löwdin's projections, Sn's valence shell holds 1.60 s and 2.85 p electrons, of which the p orbital along the axis of Vzz holds 0.82 electrons, and the two across it 1.01 each on average. These counts move charge from anions to cations, so they compare only between sites with like neighbours, and to about 0.03 electron. In our tests an imbalance of under 0.2 electron followed the gradient poorly. In a few test crystals an s electron was worth about +3.6 mm/s of shift, and a p electron −0.4."]}, "run_times": {"this_property": ["r²SCAN single point with electric field gradients (12 atoms, 600 k-points): 12 s on 16 vCPUs (Intel Xeon).", "r²SCAN single point with electric field gradients (12 atoms, 288 k-points): 13 s on 4 vCPUs (AMD EPYC).", "r²SCAN single point (12 atoms, 288 k-points): 21 s on 4 vCPUs (AMD EPYC).", "Together these used 5.5 vCPU-minutes."]}}